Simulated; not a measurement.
{"formula": "CaPdNpSe3", "space_group": "P2_1/m", "property": "band gap", "method": {"name": "HSE06, without phonons or spin–orbit coupling", "program": "dft", "known_error": "In our tests HSE06 left no gap in two magnets that are measured to have one of about 1 eV or more."}, "notes": ["The calculation keeps the crystal's symmetry, so it could miss a gap that needs orbitals or charges to order, or atoms to pair.", "The remaining notes are on the crystal's structure and ground state.", "A partly filled 5f shell has several states in r²SCAN, and a calculation can end in one that is up to 0.1 eV per atom above the lowest, with another gap and another ranking of the magnetic orders. In our tests, r²SCAN's volumes for metals with moments on uranium, plutonium or americium ran from 6% too small to 15% too large.", "The ground state's moments on neptunium are the spins alone, without the orbital moments that spin–orbit coupling brings. The real moments on neptunium, and their order, may be quite different, and in many such metals they vanish.", "DFT can miss strong correlation in the 5f bands of neptunium, so the real states at the Fermi level may be quite different.", "r²SCAN can give a metal moments that are too large, or that the real one lacks, and can choose the wrong order."], "caution": "The crystal's structure or ground state is in some doubt; see the notes after the results.", "structure": {"cell": {"a": 8.361, "b": 4.075, "c": 9.096, "beta": 106.02}, "sites": [["Ca", "2e", 0.1945, 0.25, 0.222], ["Pd", "2e", 0.1034, 0.25, 0.5295], ["Np", "2e", 0.6905, 0.25, 0.183], ["Se", "2e", 0.0824, 0.25, 0.8593], ["Se", "2e", 0.5703, 0.25, 0.8464], ["Se", "2e", 0.7334, 0.25, 0.499]], "relaxed_in": "r²SCAN", "starting_structure": "a calculated one from the Alexandria database"}, "values": {"band_gap_eV": 0.0}, "ground_state": {"method": "r²SCAN", "program": "dft", "energy_above_hull_meV_per_atom": 83, "band_gap_eV": 0.0, "band_gap_with_spin_orbit_eV": 0.0, "magnetic_order": "ferromagnetic", "kind_of_order_is_decided_in_this_method": false}, "notes_on_the_results": {"notes": ["Neither spin has a gap at the Fermi level in HSE06.", "The remaining notes are on the crystal's structure and ground state.", "The magnetic order is undecided, since a further order might lie lower by a rougher run, and the search that included it couldn't be completed.", "Spin–orbit coupling takes the ground state's density of states at the Fermi level from 0.24 to 0.50 per eV per atom. So large a change may come from a sharp peak, and is then unreliable."]}, "run_times": {"this_property": ["HSE06 single point with band energies, 2 runs (12 atoms, 48 k-points, bands at 8 k-points, spin-polarised): 9.9 to 27 min each on 16 vCPUs (AMD EPYC).", "PBEsol+U single point, 3 runs (12 atoms, 12 k-points, spin-polarised): 8 to 22 s each on 4 vCPUs (AMD EPYC), summing to 43 s.", "PBEsol+U search for the lowest filling of the orbitals (12 atoms, 12 k-points, spin-polarised, light settings): 16 s on 4 vCPUs (AMD EPYC).", "Together these used 9.8 vCPU-hours."]}}